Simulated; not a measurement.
{"formula": "MnFe2Zn", "space_group": "P4/mmm", "property": "Bader charges", "method": {"name": "r²SCAN, with Bader's analysis of the density", "program": "our DFT code", "known_error": "In our tests on over 100 crystals, our DFT code's and VASP's mean charges of an element differed by 0.01 e in the median, and by about 0.3 e at most, in perchlorates, where our DFT code's match a calculation with all the electrons."}, "notes": ["A Bader charge is not an oxidation state: in a salt it's usually smaller, and in an alloy it also counts how the atoms share the space.", "Our own script averages the atoms' charges, and gives any maximum of the density on a bond between two like atoms of a non-metal or metalloid to those atoms.", "Electrons between the atoms, as in an electride, count as an atom's unless the density has a maximum there.", "The remaining notes are on the crystal's structure and ground state.", "r²SCAN puts the magnetic metals Cr, Fe and Co too low in energy beside many of their compounds, so one that has been made can seem unstable, most of all where that element is among its competing phases.", "r²SCAN can give a metal moments that are too large, or that the real one lacks, and can choose the wrong order."], "values": {"mean_charges_e": {"Mn": 0.22, "Fe": -0.05, "Zn": -0.13}, "mean_basin_volumes_Å3": {"Mn": 12.6, "Fe": 13.1, "Zn": 13.0}}, "structure": {"cell": {"a": 2.547, "c": 7.971}, "sites": [["Mn", "1a", 0, 0, 0], ["Fe", "2h", 0.5, 0.5, 0.2545], ["Zn", "1b", 0, 0, 0.5]], "relaxed_in": "r²SCAN", "starting_structure": "a calculated one from the Alexandria database"}, "ground_state": {"method": "r²SCAN", "program": "our DFT code", "energy_above_hull_meV_per_atom": 129, "magnetic_order": "ferromagnetic"}, "run_times": {"this_property": ["Our DFT code, r²SCAN single point with Bader charges (4 atoms, 3,888 k-points, spin-polarised): 71 s on 4 vCPUs (AMD EPYC)."]}}